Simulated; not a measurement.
{"formula": "Ca3PuBr8", "space_group": "R-3m", "property": "effective masses", "method": {"name": "r²SCAN+rVV10 without spin–orbit coupling or phonons, as the bare bands' conductivity masses, averaged over each edge's carriers at 300 K", "program": "The DFT code and BoltzTraP2 26.3.1"}, "notes": ["A carrier's mass is the harmonic mean over directions.", "The distance to the next band is the least at one k-point, among the states within 0.1 eV of the edge.", "A density-of-states mass is that of one band with both spins which would hold as many carriers.", "Spin–orbit coupling splits a degenerate valence top, and can make the holes' density-of-states mass lighter.", "The moments are held in their order, which a real crystal may have lost at 300 K. Another order, even of nearly the same energy, can halve or double a heavy mass.", "Values are capped at 50 mₑ. A heavier mass is only rough, and the interpolation's noise can make it far too light.", "In reality an actinide's 5f bands are much changed by spin–orbit coupling and by correlation, which are left out, so the figures for any edge that is made of them are only a rough guide.", "The remaining notes are on the crystal's structure and ground state.", "A partly filled 5f shell has several states in r²SCAN, and a calculation can end in one that is up to 0.1 eV per atom above the lowest, with another gap and another ranking of the magnetic orders. In our tests, r²SCAN put plutonium's dihalides, Pu₂Cl₅ and Pu₂Br₅ 50 to 150 meV per atom below mixtures of the metal and the trihalide. That is doubtful, since a study of the phase diagram of Pu and PuCl₃ found no lower chloride (Los Alamos report LADC-5728).", "r²SCAN puts the filled 5f levels of plutonium too high and the empty ones too low, so the real gap may be much wider than r²SCAN's, as it was by 1.5 to 2 eV in our tests of three dioxides.", "With spin–orbit coupling a gap in r²SCAN+rVV10 is usually too narrow, so it needn't be nearer the real one than the gap without.", "r²SCAN+rVV10 can choose the wrong magnetic order, or give one to a crystal that really has none."], "caution": "Some of these results are doubtful; see the notes after them.", "values": {"electron_mass_mₑ": 0.78, "electron_masses_by_direction_mₑ": {"in the ab plane": 0.68, "along c": 1.1}, "electron_density_of_states_mass_mₑ": 0.78, "effective_density_of_conduction_states_at_300_K_per_cm3": 1.7e+19, "conduction_bottom_at": "Γ", "distance_to_the_next_conduction_band_of_its_spin_eV": 0.0, "distance_to_the_conduction_bottom_of_the_other_spin_eV": 0.31, "hole_mass_mₑ": 43, "hole_masses_by_direction_mₑ": {"in the ab plane": 31, "along c": "over 50"}, "hole_density_of_states_mass_mₑ": 15, "effective_density_of_valence_states_at_300_K_per_cm3": 1.5e+21, "valence_top_at": "Γ", "distance_to_the_next_valence_band_of_its_spin_eV": 0.0, "distance_to_the_valence_top_of_the_other_spin_eV": "over 3"}, "structure": {"cell": {"a": 8.582, "c": 18.539}, "sites": [["Ca", "9d", 0.5, 0, 0.5], ["Pu", "3b", 0, 0, 0.5], ["Br", "6c", 0, 0, 0.2502], ["Br", "18h", 0.1612, 0.8388, 0.0826]], "relaxed_in": "r²SCAN+rVV10", "starting_structure": "a calculated one from the Alexandria database"}, "ground_state": {"method": "r²SCAN+rVV10", "program": "dft", "energy_above_hull_meV_per_atom": 23, "magnetic_order": "ferromagnetic", "kind_of_order_is_decided_in_this_method": false}, "notes_on_the_results": {"notes": ["Spin–orbit coupling, which is left out, takes much of r²SCAN+rVV10's gap, so the real masses may be far from these, and even several times lighter.", "Two bands of one spin meet at the conduction bottom, to within 5 meV.", "Holes, whose edge lies at Γ: 30.6 mₑ in the ab plane and 280 along c, with a harmonic mean of 43.5. Their density-of-states mass, that of one band with both spins which would hold as many carriers as all their valleys do, is 15.3 mₑ. Two bands of one spin meet at the edge, to within 5 meV. The other spin's edge lies about 4.27 eV lower.", "The gap of these bands, 0.38 eV, is well under HSE06's, 1.64, so their edges may be other states than the real ones, or have other shapes.", "The remaining notes are on the crystal's structure and ground state.", "The ground state's moments on plutonium are the spins alone, without the orbital moments that spin–orbit coupling brings. The real moments on plutonium, and their order, may be quite different, or they may vanish.", "The magnetic order is undecided, since the lowest states are too close to rank with confidence. The spins lie 7.9 Å or more apart and hardly couple, so they would be paramagnetic at all but the lowest temperatures.", "The gap depends on the order: in r²SCAN+rVV10 and on the same k-points, another state, with opposed spins and no net moment, has a gap that is 0.11 eV wider."], "on_the_method": {"known_error": "We have no test on magnets or on bands as narrow as its holes', whose masses depend strongly on the functional, and whose real carriers often hop as small polarons."}}, "run_times": {"this_property": ["r²SCAN+rVV10 single point with band energies, 5 runs (12 atoms, 98 k-points, spin-polarised): from 30 s (bands at 95 k-points) to 2.9 min (bands at 320 k-points) on 16 vCPUs, summing to 7.1 min.", "BoltzTraP2, band interpolation and Boltzmann transport (12 atoms, 11 bands, 185 irreducible k-points): 4 s on 4 vCPUs (AMD EPYC).", "Together these used 1.9 vCPU-hours."]}}